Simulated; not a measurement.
{"formula": "HfCoIn5", "space_group": "P4/mmm", "property": "electric field gradients and quadrupole couplings", "method": {"name": "r²SCAN", "program": "dft", "known_error": "In our tests on 74 crystals, 83 quadrupole couplings of various elements lay typically 10% from the measured ones, and within 25% four times in five, though small ones can be far off."}, "notes": ["The gradients are for atoms at rest. Vzz is the tensor's principal value of largest size. A coupling is the size of eQVzz/h, for the isotope's tabulated quadrupole moment Q (Stone, IAEA, INDC(NDS)-0833, 2021). A site's number counts its element's sites in the structure's order.", "Spin–orbit coupling is left out, which can move the gradients at and beside Hf and In. In our tests it moved some heavy elements' by next to nothing, and Bi's in Bi₂Se₃ by over half.", "The remaining notes are on the crystal's structure and ground state.", "r²SCAN puts the magnetic metals Cr, Fe and Co too low in energy beside many of their compounds, so one that has been made can seem unstable, most of all where that element is among its competing phases."], "caution": "Some of these results are doubtful; see the notes after them.", "values": {"sites": {"Hf": {"Vzz_1e21_V_per_m2": -4.1, "asymmetry": 0.0, "isotope": "177Hf", "quadrupole_coupling_size_MHz": 334, "highest_NQR_line_MHz": 71.6}, "Co": {"Vzz_1e21_V_per_m2": 0.94, "asymmetry": 0.0, "isotope": "59Co", "quadrupole_coupling_size_MHz": 9.54, "highest_NQR_line_MHz": 2.04}, "In1": {"Vzz_1e21_V_per_m2": 10.4, "asymmetry": 0.0, "Vzz_axis": "along c", "isotope": "115In", "quadrupole_coupling_size_MHz": 193, "highest_NQR_line_MHz": 32.2}, "In2": {"Vzz_1e21_V_per_m2": 19.0, "asymmetry": 0.48, "Vzz_axis": "at right angles to c", "isotope": "115In", "quadrupole_coupling_size_MHz": 356, "highest_NQR_line_MHz": 58.1}}}, "structure": {"cell": {"a": 4.468, "c": 7.254}, "sites": [["Hf", "1a", 0, 0, 0], ["Co", "1b", 0, 0, 0.5], ["In", "1c", 0.5, 0.5, 0], ["In", "4i", 0, 0.5, 0.3008]], "relaxed_in": "r²SCAN", "starting_structure": "a calculated one from the Alexandria database"}, "ground_state": {"method": "r²SCAN", "program": "dft", "energy_above_hull_meV_per_atom": 78, "magnetic_order": "none"}, "notes_on_the_results": {"notes": ["By Löwdin's projections, In1's p orbital along the axis of Vzz holds 0.63 electrons, and the two across it 0.77 each on average; In2's p orbital along the axis of Vzz holds 0.55 electrons, and the two across it 0.78 each on average. These counts move charge from anions to cations, so they compare only between sites with like neighbours, and to about 0.03 electron. In our tests such counts followed large changes of a gradient, but not always those of about 10%.", "At Hf and Co, a coarser mesh of k-points may change the gradient by up to a quarter, or by 0.04 × 10²¹ V/m² where it is small."]}, "run_times": {"this_property": ["r²SCAN single point with electric field gradients (7 atoms, 2,592 k-points): 18 s on 16 vCPUs (AMD EPYC).", "r²SCAN single point with electric field gradients (7 atoms, 1,176 k-points): 38 s on 4 vCPUs (Intel Xeon).", "r²SCAN single point (7 atoms, 640 k-points): 29 s on 4 vCPUs (Intel Xeon).", "Together these used 9.3 vCPU-minutes."]}}